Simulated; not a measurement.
{"formula": "K2CdZrO4", "space_group": "P2/m", "property": "effective masses", "method": {"name": "r²SCAN without spin–orbit coupling or phonons, as the bare bands' conductivity masses, averaged over each edge's carriers at 300 K", "program": "The DFT code and BoltzTraP2 26.3.1", "known_error": "In our tests against HSE06 with spin–orbit coupling, r²SCAN's mean masses were 8% off for the electrons of 12 semiconductors and 13% off for the holes of nine, which were mostly too light."}, "notes": ["A carrier's mass is the harmonic mean over directions.", "The distance to the next band is the least at one k-point, among the states within 0.1 eV of the edge.", "Coordinates of k are in the reciprocal axes of the conventional cell.", "The remaining notes are on the crystal's structure and ground state.", "The gap in r²SCAN is typically 20 to 30% too narrow, by our tests."], "values": {"electron_mass_mₑ": 0.43, "electron_masses_by_direction_mₑ": {"at 3° from a": 0.34, "along b": 0.41, "at 3° from the normal to the ab plane": 0.6}, "electron_density_of_states_mass_mₑ": 0.43, "effective_density_of_conduction_states_at_300_K_per_cm3": 7e+18, "conduction_bottom_at": "Γ", "distance_to_the_next_conduction_band_eV": 0.29, "hole_mass_mₑ": 1.3, "hole_masses_by_direction_mₑ": {"along b": 0.64, "at 9° from a": 1.5, "at 9° from the normal to the ab plane": 6.2}, "hole_density_of_states_mass_mₑ": 1.6, "effective_density_of_valence_states_at_300_K_per_cm3": 5.3e+19, "valence_top_at": "zone-boundary point k = (0.5, 0, 0)", "distance_to_the_next_valence_band_eV": 0.69}, "structure": {"cell": {"a": 5.894, "b": 3.304, "c": 6.464, "beta": 108.71}, "sites": [["K", "1a", 0, 0, 0], ["K", "1e", 0.5, 0.5, 0], ["Cd", "1f", 0, 0.5, 0.5], ["Zr", "1g", 0.5, 0, 0.5], ["O", "2m", 0.2592, 0, 0.6814], ["O", "2n", 0.3022, 0.5, 0.3098]], "relaxed_in": "r²SCAN", "starting_structure": "a calculated one from the Alexandria database"}, "ground_state": {"method": "r²SCAN", "program": "dft", "energy_above_hull_meV_per_atom": 14, "magnetic_order": "none"}, "run_times": {"this_property": ["r²SCAN single point with band energies (8 atoms, 80 k-points, bands at 132 k-points): 24 s on 4 vCPUs (Intel Xeon).", "r²SCAN single point with band energies, 4 runs (8 atoms, 80 k-points): from 4 s (bands at 254 k-points) to 11 s (bands at 290 k-points) on 16 vCPUs (Intel Xeon), summing to 30 s.", "BoltzTraP2, band interpolation and Boltzmann transport (8 atoms, 4 bands, 636 irreducible k-points): 8 s on 4 vCPUs (AMD EPYC).", "Together these used 10 vCPU-minutes."]}}